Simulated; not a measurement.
{"formula": "Sr2PdPt3Zn4", "space_group": "P-4m2", "property": "electric field gradients and quadrupole couplings", "method": {"name": "r²SCAN", "program": "our DFT code", "known_error": "These runs use's own PAW data, which differ from the ground state's."}, "notes": ["The gradients are for atoms at rest. Vzz is the tensor's principal value of largest size. A coupling is the size of eQVzz/h, for the isotope's tabulated quadrupole moment Q (Stone, IAEA, INDC(NDS)-0833, 2021). A site's number counts its element's sites in the structure's order.", "Spin–orbit coupling is left out, which can move the gradients at and beside Pt. In our tests it moved some heavy elements' by next to nothing, and Bi's in Bi₂Se₃ by over half.", "At Sr, Pd, Zn1, Zn2 and Zn3, a coarser mesh of k-points may change the gradient by up to a quarter, or by 0.04 × 10²¹ V/m² where it is small."], "values": {"sites": {"Sr": {"Vzz_1e21_V_per_m2": -0.97, "asymmetry": 0.44, "isotope": "87Sr", "quadrupole_coupling_size_MHz": 7.18, "highest_NQR_line_MHz": 1.18}, "Pd": {"Vzz_1e21_V_per_m2": 9.17, "asymmetry": 0.0, "isotope": "105Pd", "quadrupole_coupling_size_MHz": 146, "highest_NQR_line_MHz": 43.9}, "Pt1": {"Vzz_1e21_V_per_m2": 19.6, "asymmetry": 0.0, "Vzz_axis": "along c"}, "Pt2": {"Vzz_1e21_V_per_m2": -13.9, "asymmetry": 0.06, "Vzz_axis": "along c (towards a neighbouring Zn)"}, "Zn1": {"Vzz_1e21_V_per_m2": 1.61, "asymmetry": 0.0, "isotope": "67Zn", "quadrupole_coupling_size_MHz": 4.76, "highest_NQR_line_MHz": 1.43}, "Zn2": {"Vzz_1e21_V_per_m2": 1.36, "asymmetry": 0.0, "isotope": "67Zn", "quadrupole_coupling_size_MHz": 4.02, "highest_NQR_line_MHz": 1.2}, "Zn3": {"Vzz_1e21_V_per_m2": -5.19, "asymmetry": 0.61, "isotope": "67Zn", "quadrupole_coupling_size_MHz": 15.3, "highest_NQR_line_MHz": 4.32}}}, "structure": {"cell": {"a": 4.305, "c": 10.487}, "sites": [["Sr", "2g", 0, 0.5, 0.2463], ["Pd", "1a", 0, 0, 0], ["Pt", "1b", 0.5, 0.5, 0], ["Pt", "2g", 0, 0.5, 0.6316], ["Zn", "1c", 0.5, 0.5, 0.5], ["Zn", "1d", 0, 0, 0.5], ["Zn", "2g", 0, 0.5, 0.8715]], "relaxed_in": "r²SCAN", "starting_structure": "a calculated one from the Alexandria database"}, "ground_state": {"method": "r²SCAN", "program": "our DFT code", "energy_above_hull_meV_per_atom": 0, "magnetic_order": "none"}, "notes_on_the_results": {"notes": ["By Löwdin's projections in our DFT code, Pt1's d orbitals hold 9.30 electrons, and dxy + dx²−y² − (dxz + dyz)/2 − dz² is −0.05, with z along the axis of Vzz; Pt2's d orbitals hold 9.36 electrons, and dxy + dx²−y² − (dxz + dyz)/2 − dz² is +0.01, with z along the axis of Vzz. These counts move charge from anions to cations, so they compare only between sites with like neighbours, and to about 0.03 electron. A positive imbalance makes Vzz more positive, but uneven p orbitals, which aren't counted, often outweigh it.", "The gradient at Pd, Pt1 and Pt2 is what is left of large parts that cancel. In our repeats of gradients over 0.3 × 10²¹ V/m² that passed our other checks, our DFT code's and VASP's sizes differed by over a quarter at 3 of 36 sites of Pd.", "We haven't compared a gradient at Pt1 and Pt2 with measurement, so the known error doesn't cover it."]}, "run_times": {"this_property": ["Our DFT code, r²SCAN single point with electric field gradients (10 atoms, 2,000 k-points): 91 s on 4 vCPUs (Intel Xeon).", "Our DFT code, r²SCAN single point with electric field gradients on a coarser k-mesh as a check (10 atoms, 968 k-points): 80 s on 4 vCPUs (Intel Xeon).", "Our DFT code, r²SCAN single point (10 atoms, 432 k-points): 44 s on 4 vCPUs (AMD EPYC).", "Together these used 14 vCPU-minutes."]}}